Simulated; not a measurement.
{"formula": "Sr4LaSe5", "space_group": "I4/mmm", "property": "relaxed structure and formation energy", "method": {"name": "r²SCAN+rVV10", "program": "dft"}, "notes": ["A learned potential took the relaxation's first steps, and DFT finished it. No distortion of lower symmetry was looked for, except any that an order of spins or orbitals brings, so the crystal may be unstable against one.", "The hull is built from a list of measured and predicted phases of these elements, in the same method. Most of those were relaxed by a learned potential and then loosely by DFT, which in a few left the potential's cell as it was.", "The states at the Fermi level are averaged over about 0.1 eV.", "A label such as Sr1 counts that element's sites, in the structure's order.", "The formation energy is relative to fcc Sr (ferromagnetic in r²SCAN+rVV10, unlike the real metal; the moments lower that metal by about 8 meV per Sr atom), double hcp La and trigonal Se.", "Our list of phases has no other structure of this formula, so none was compared."], "values": {"formation_energy_eV_per_atom": -2.343, "energy_above_hull_meV_per_atom": 22, "cohesive_energy_eV_per_atom": 4.89, "band_gap_eV": 0.0, "states_at_fermi_level_per_eV_per_atom": 0.18, "unenhanced_sommerfeld_coefficient_mJ_per_K2_per_mol_of_atoms": 0.43, "density_g_per_cm3": 4.94, "volume_Å3_per_atom": 29.75, "magnetic_order": "none", "dimensions_of_bonding": 3, "is_polar": false, "nearest_neighbours_Å": {"La–Se": 3.07, "Sr–Se": 3.09}, "neighbours": {"Sr1": "6 Se (4 at 3.09, 1 at 3.12 and 1 at 3.14 Å) [SrSe₆ octahedron]", "Sr2": "6 Se (4 at 3.09, 1 at 3.10 and 1 at 3.11 Å) [SrSe₆ octahedron]", "La": "6 Se (2 at 3.07 and 4 at 3.09 Å) [LaSe₆ octahedron]", "Se1": "4 La at 3.09 Å and 2 Sr at 3.10 Å", "Se2": "1 La at 3.07 Å and 5 Sr (4 at 3.09 and 1 at 3.14 Å)", "Se3": "6 Sr (4 at 3.09, 1 at 3.11 and 1 at 3.12 Å)"}, "lowest_mixture_of_other_formulas": [{"formula": "SrSe", "space_group": "Fm-3m", "share_of_atoms": 0.8, "formation_energy_eV_per_atom": -2.388, "structure_is_from": "the Materials Project"}, {"formula": "LaSe", "space_group": "Fm-3m", "share_of_atoms": 0.2, "formation_energy_eV_per_atom": -2.274, "structure_is_from": "the Materials Project"}], "energy_above_that_mixture_meV_per_atom": 22}, "structure": {"cell": {"a": 4.376, "c": 31.07}, "sites": [["Sr", "4e", 0, 0, 0.1998], ["Sr", "4e", 0, 0, 0.4003], ["La", "2a", 0, 0, 0], ["Se", "2b", 0, 0, 0.5], ["Se", "4e", 0, 0, 0.0987], ["Se", "4e", 0, 0, 0.3002]], "relaxed_in": "r²SCAN+rVV10", "before_relaxation": {"source": "a calculated one, made by putting other elements into a structure from the Materials Project or the Crystallography Open Database and relaxing it with the learned potential PET-OMat", "space_group": "I4/mmm", "cell": {"a": 4.415, "c": 31.305}, "sites": [["Sr", "4e", 0, 0, 0.1997], ["Sr", "4e", 0, 0, 0.4003], ["La", "2a", 0, 0, 0], ["Se", "2b", 0, 0, 0.5], ["Se", "4e", 0, 0, 0.0983], ["Se", "4e", 0, 0, 0.3003]]}}, "notes_on_the_results": {"notes": ["Through its 6 Se, Sr1 shares edges with 12 Sr, and corners with 5 Sr (Sr–Se–Sr 180°) and 1 La. Through its 6 Se, Sr2 shares edges with 8 Sr and 4 La, and corners with 6 Sr (Sr–Se–Sr 179 to 180°). Through its 6 Se, La shares edges with 8 Sr and 4 La, and corners with 2 Sr and 4 La (La–Se–La 180°).", "The relaxed crystal is itself among the listed phases, one from Alexandria.", "No lower state came from starting with parallel or opposed spins."], "on_the_method": {"known_error": "On compounds with a large volume per atom in our tests, it missed measured formation enthalpies by 0.06 eV per atom and volumes by 1.7% on average. Its competing phases and elements may have used any of our builds. Put on one zero, their energies agreed within 0.13 meV per atom in nine of ten, but about one magnetic run in fifty ended in another state."}}, "run_times": {"relaxation_and_ground_state": ["The learned potential PET-MAD, first guess at the structure, which DFT may not use (10 atoms): 14 s on 4 vCPUs (AMD EPYC).", "r²SCAN+rVV10 single point, 7 runs (10 atoms): from 12 s (25 k-points, spin-polarised) to 23 s (288 k-points) on 4 vCPUs (AMD EPYC), summing to 2.1 min.", "r²SCAN+rVV10 single point, 3 runs (20 atoms, spin-polarised, light settings): from 13 s (64 k-points) to 18 s (100 k-points) on 16 vCPUs (AMD EPYC), summing to 45 s.", "r²SCAN+rVV10 relaxation (10 atoms, 144 k-points, 5 steps): 11 s on 16 vCPUs (AMD EPYC).", "r²SCAN+rVV10 single point with band energies (10 atoms, 243 k-points, bands at 91 k-points): 12 s on 16 vCPUs (AMD EPYC).", "Together these used 27 vCPU-minutes."]}}